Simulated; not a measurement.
{"material": "amorphous B₀.₇Dy₀.₃O₁.₅ on Si", "family": "amorphous insulators on silicon, germanium and other cubic channels", "design": {"channel": "Si", "host": "B", "guest": "Dy", "share": 0.3, "nitrogen": 0}, "what": "band alignment of amorphous B₀.₇Dy₀.₃O₁.₅ and Si(001), as the mean of 10 stacks", "method": "A stack is periodic, with two abrupt interfaces on Si(001), and has no native oxide, interlayer, hydrogen or fixed charge. The insulator has just enough extra anions to take the electrons of the faces' cut bonds. The insulator was melted and quenched between the faces by the learned potential PET-MAD, with every mass set to 25 u, under restraints that keep the channel whole, its back bonds free of anions, the anions apart and the film unpolarised. Then r²SCAN relaxed it for up to about eight steps at one k-point, with the channel's inner planes held, and lined up the two sides by the potentials at their atoms. The insulator's edges are medians over 6 cells of the glass alone, which PET-MAD quenched and r²SCAN relaxed. They are from PBE0 with 1/ε∞ of exact exchange, in one snapshot of PET-MAD's zero-point and 300 K vibrations. The channel's edges are HSE06's at r²SCAN's lattice, with the valence edge raised as spin–orbit coupling raises r²SCAN's. The code is our DFT code, but for the channel's lattice and spin–orbit shift and the glass's ε∞, which are VASP's. The optical permittivity is from r²SCAN in VASP.", "check_against_measurements": {"summary": "This method failed its check, against internal photoemission from one group on 12 channels and photoemission from seven groups on silicon. Between channels, a change in the insulator's conduction edge over the channel's valence edge was 0.68 eV off (root mean square), where 0.5 was allowed and predicting no change gives 0.70. A change of insulator was 0.69 eV off for electrons, against 0.64, and 0.87 for holes, against 0.92. Without silica, both were about twice as far off as predicting no change. Against internal photoemission, the conduction edges of insulators other than silica lay 0.5 eV too low on silicon, on average, and 0.5 eV too high on germanium. Barriers for holes were 0.7 eV too high on average, and Al₂O₃'s and HfO₂'s on silicon 0.9 to 2.3 eV too high. Nine of the alloy channels weren't compared, SiGe among them. The channel's gap, which the barrier for electrons subtracts, is unchecked, as are the density, the permittivity and the bonds.", "properties": {}}, "known_limit": "Where our DFT code holds a lanthanide's 4f shell in the core, it uses pslibrary's PAW files with an added f projector. That projector was set by agreement with VASP, so a repeat in VASP isn't wholly independent.", "caveats": ["The potential feels no long-range field, and it sets where the ions near the interface end up, and so the interface's dipole. Melting eight pairs again in r²SCAN moved their mean barriers by up to 0.7 eV, and the standard errors leave that out.", "A stack has a gap if r²SCAN gives it over 0.3 eV at its one k-point. The others are averaged in, and the mean is unsound if they are the majority.", "The learned potential treated Dy as Y. DFT has Dy with its 4f shell in the core, so the edges leave out any 4f levels.", "By our own rule, a cell is partly crystallised if its cations' strongest Bragg peak is over half a perfect crystal's. Glassy ones have 0.15 to 0.4 of it, and some lie between.", "The hybrid's gaps of these glasses can miss those of real films by about 2 eV either way. Silica's is 9.9 eV against a measured 8.9 (Afanas'ev and Stesmans, 2000)."], "percent_of_stacks_with_a_gap": 100.0, "channel_gap_ev": 1.117, "values": {"electron_barrier_ev": 2.708, "hole_barrier_ev": 4.253, "insulator_gap_ev": 8.078, "density_g_cm3": 4.16, "optical_permittivity": 2.632}, "standard_errors_of_sampling": {"electron_barrier_ev": 0.167, "hole_barrier_ev": 0.18, "insulator_gap_ev": 0.084, "density_g_cm3": 0.054, "optical_permittivity": 0.024}, "standard_deviation_between_stacks_ev": 0.506, "with_the_glass_edges_from": {"r2scan": {"electron_barrier_ev": 1.718, "hole_barrier_ev": 2.377}, "hse06": {"electron_barrier_ev": 2.069, "hole_barrier_ev": 3.185}, "dielectric_dependent_pbe0_at_rest": {"electron_barrier_ev": 2.813, "hole_barrier_ev": 4.433}}, "partly_crystallised_but_counted_with_the_rest": {"stacks": "0 of 10", "cells_of_the_glass": "0 of 6"}, "definitions": "The barrier for holes is the channel's valence edge less the insulator's, and that for electrons is the insulator's conduction edge less the channel's. By our own rule, the glass's valence edge passes over one filled level for every 20 anions, which in oxides usually puts it 0.2 to 0.7 eV under the highest, and with nitrogen can put it further. Its conduction edge passes over up to as many empty levels that are spread over fewer than ten atoms.", "run_times": ["r²SCAN and HSE06 on the channel's crystal in our DFT code (8 atoms): 26 s on 16 vCPUs (Intel Xeon).", "melt, quench and vibrations of the glass with PET-MAD, 6 runs (125 atoms): 1,876 to 4,051 s each on 4 vCPUs (AMD EPYC, Intel Xeon).", "r²SCAN relaxation of the glass in our DFT code, 6 runs (125 atoms): 214 to 1,326 s each on 16 vCPUs (AMD EPYC, Intel Xeon).", "levels of the glass in our DFT code, once with HSE06 and twice with dielectric-dependent PBE0, 6 runs (125 atoms): 291 to 507 s each on 16 vCPUs (AMD EPYC, Intel Xeon).", "melt and quench of the insulator on the channel with PET-MAD, 10 runs (229 atoms): 967 to 2,724 s each on 16 vCPUs (AMD EPYC, Intel Xeon).", "r²SCAN relaxation of the stack in our DFT code, 10 runs (229 atoms): 106 to 432 s each on 16 vCPUs (AMD EPYC, Intel Xeon)."]}